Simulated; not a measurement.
{"formula": "SrMg2Cu4", "space_group": "I4/mcm", "property": "orbital make-up of the electronic states", "method": {"name": "r²SCAN, with Löwdin's projections of the states", "program": "our DFT code", "known_error": "In our tests on 61 crystals, our DFT code and VASP agreed within 0.05 eV on a centre and 1 point on a share nine times in ten, but another choice of orbitals often changes a share by 10 to 60% of itself, and typically moves a centre by 0.1 eV, or by 0.3 for an early metal's d and 0.7 for a metal's p."}, "notes": ["Our DFT code projects the states on free atoms' orbitals, made orthogonal by Löwdin's method, and our own script averages over energy, so counts and shares are approximate.", "A shell's centre is the mean energy of the middle 80% of its filled states, over all its element's atoms, and its marks are the means around their 10% and 90% points. Its count includes its share of the bonds, so a formally empty shell has one too.", "Energies are from the Fermi level, and states are counted down to −12 eV. A shell may have gaps between its marks, so its centre is a mean and needn't be a level. Weight in a distant band can pull a mark far out, and the centre too.", "Densities of states are of both spins, and are converged to about 5%, except beside narrow peaks and in dips. Those at the Fermi level are averaged over about 0.1 eV, so beside a steep edge they take in its tail.", "The empty d shell of Sr is projected on for the shares, and not for the counts.", "The d shell of Sr is wide enough to take in part of the neighbours' states, so its weight at the Fermi level can be too high."], "caution": "Some of these results are doubtful; see the notes after them.", "values": {"filled_shells": {"Cu 3d": {"electrons_per_atom": 9.8, "centre_eV": -3.05, "lower_mark_eV": -4.0, "upper_mark_eV": -2.2}}, "states_at_the_fermi_level_per_eV_per_atom": 0.44, "mean_states_per_eV_per_atom_in_ranges_from_the_fermi_level": {"−1.5 to 0 eV": 0.37, "−0.3 to 0 eV": 0.41, "0 to 0.3 eV": 0.45, "0 to 1.5 eV": 0.38}, "shares_at_the_fermi_level_percent": {"Sr 4d": 25, "Cu 3d": 10, "the rest": 65}, "states_at_the_fermi_level_per_eV_per_atom_of_its_element": {"Sr 4d": 0.76, "Cu 3d": 0.077}}, "structure": {"cell": {"a": 8.028, "c": 8.01}, "sites": [["Sr", "4a", 0, 0, 0.25], ["Mg", "8h", 0.1727, 0.6727, 0], ["Cu", "16l", 0.1208, 0.6208, 0.345]], "relaxed_in": "r²SCAN", "starting_structure": "a calculated one from the Alexandria database"}, "ground_state": {"method": "r²SCAN", "program": "our DFT code", "energy_above_hull_meV_per_atom": 61, "magnetic_order": "none"}, "notes_on_the_results": {"notes": ["Within 1.5 eV of the Fermi level the density of states, per eV and atom and averaged over about 0.1 eV, is highest (0.51) at +0.35 eV. Within 1.5 eV of the Fermi level it is lowest (0.17) at the upper end of that range.", "The rest of the states lies in shells that aren't named, such as most elements' outer s, or in no orbital, as between the atoms. At the Fermi level it is so large that the named shells are a poor description. Most metals' empty p shells aren't projected on, so their neighbours' counts and shares take in part of that weight."]}, "run_times": {"this_property": ["Our DFT code, r²SCAN single point with density of states, 2 runs (14 atoms, 6×6×6 k-mesh, 12×12×12 k-mesh for the density of states): 23 to 30 s each on 16 vCPUs (AMD EPYC).", "Of these, the runs added for the analysis of the shells (methods run: r²SCAN) used 6.1 vCPU-minutes.", "Of these, the runs added for the analysis of the Fermi level (methods run: r²SCAN) used 8.0 vCPU-minutes.", "A calculation may also rest on runs that weren't added for it."]}}